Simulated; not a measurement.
{"formula": "Ti2NiIrCu2Al2", "space_group": "P-4m2", "property": "electric field gradients and quadrupole couplings", "method": {"name": "r²SCAN", "program": "our DFT code", "known_error": "These runs use's own PAW data, which differ from the ground state's."}, "notes": ["The gradients are for atoms at rest. Vzz is the tensor's principal value of largest size. A coupling is the size of eQVzz/h, for the isotope's tabulated quadrupole moment Q (Stone, IAEA, INDC(NDS)-0833, 2021). A site's number counts its element's sites in the structure's order.", "Spin–orbit coupling is left out, which can move the gradients at and beside Ir. In our tests it moved some heavy elements' by next to nothing, and Bi's in Bi₂Se₃ by over half."], "caution": "Some of these results are doubtful; see the notes after them.", "values": {"sites": {"Ti": {"Vzz_1e21_V_per_m2": 1.48, "asymmetry": 0.85, "isotope": "49Ti", "quadrupole_coupling_size_MHz": 8.82, "highest_NQR_line_MHz": 1.74}, "Ni": {"Vzz_1e21_V_per_m2": -0.07, "asymmetry": 0.0, "isotope": "61Ni", "quadrupole_coupling_size_MHz": 0.26, "highest_NQR_line_MHz": 0.13}, "Ir": {"Vzz_1e21_V_per_m2": 1.46, "asymmetry": 0.0, "Vzz_axis": "along c", "isotope": "191Ir", "quadrupole_coupling_size_MHz": 28.9, "highest_NQR_line_MHz": 14.4}, "Cu1": {"Vzz_1e21_V_per_m2": 0.02}, "Cu2": {"Vzz_1e21_V_per_m2": 0.85, "asymmetry": 0.0, "isotope": "63Cu", "quadrupole_coupling_size_MHz": 4.53, "highest_NQR_line_MHz": 2.27}, "Al": {"Vzz_1e21_V_per_m2": 0.3, "asymmetry": 0.85, "isotope": "27Al", "quadrupole_coupling_size_MHz": 1.07, "highest_NQR_line_MHz": 0.289}}}, "structure": {"cell": {"a": 4.228, "c": 6.009}, "sites": [["Ti", "2g", 0, 0.5, 0.2439], ["Ni", "1a", 0, 0, 0], ["Ir", "1c", 0.5, 0.5, 0.5], ["Cu", "1b", 0.5, 0.5, 0], ["Cu", "1d", 0, 0, 0.5], ["Al", "2g", 0, 0.5, 0.7566]], "relaxed_in": "r²SCAN", "starting_structure": "a calculated one from the Open Quantum Materials Database"}, "ground_state": {"method": "r²SCAN", "program": "our DFT code", "energy_above_hull_meV_per_atom": 17, "magnetic_order": "none"}, "notes_on_the_results": {"notes": ["By Löwdin's projections in our DFT code, Ir's d orbitals hold 8.11 electrons, and dxy + dx²−y² − (dxz + dyz)/2 − dz² is 0.00, with z along the axis of Vzz. These counts move charge from anions to cations, so they compare only between sites with like neighbours, and to about 0.03 electron. A positive imbalance makes Vzz more positive, but uneven p orbitals, which aren't counted, often outweigh it.", "The gradient at Ir is less sure than the known error says.", "The gradient at Ni is less sure than the known error says. In our repeats of gradients over 0.3 × 10²¹ V/m² that passed our other checks, our DFT code's and VASP's sizes differed by over a quarter at 17 of 48 sites of Ni, against 4% of the sites of most other elements.", "At Ti, Ni, Cu1, Cu2 and Al, a coarser mesh of k-points may change the gradient by up to a quarter, or by 0.04 × 10²¹ V/m² where it is small.", "At Cu1 the asymmetry comes out as 0.00, and 63Cu's coupling and highest NQR line as 0.113 and 0.057 MHz. Only Vzz is given as a value, and it shows only that the gradient is near zero, since in a metal so small a one may be mostly the k-mesh's noise.", "Where the asymmetry is near 1, Vzz's sign and axis say little."]}, "run_times": {"this_property": ["Our DFT code, r²SCAN single point with electric field gradients (8 atoms, 3,528 k-points): 1.7 min on 4 vCPUs (Intel Xeon).", "Our DFT code, r²SCAN single point with electric field gradients on a coarser k-mesh as a check (8 atoms, 1,694 k-points): 70 s on 4 vCPUs (Intel Xeon).", "Our DFT code, r²SCAN single point (8 atoms, 810 k-points): 21 s on 4 vCPUs (AMD EPYC).", "Together these used 13 vCPU-minutes."]}}